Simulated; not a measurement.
{"formula": "ZnTeF6", "space_group": "R-3", "property": "electronic permittivity and Born charges", "method": {"name": "HSE06 perturbation theory, with the ions held, on the structure from r²SCAN", "program": "dft", "known_error": "In our tests of HSE06 on 19 crystals without moments, the electronic permittivity was typically 2% from the measured one, and at worst 35% too low."}, "notes": ["The indices and the reflectance, at normal incidence, hold well below the gap and above the vibrations, and the polarisability is by Clausius and Mossotti's relation. A single permittivity is a mean over directions, and the single index and the reflectance follow from the mean electronic permittivity. The principal indices are listed lowest first, and the birefringence is their spread.", "Tensors have x along a and y in the plane of a and b, and a Born tensor is that of the atom at its site's listed position, with a row for each direction of the field.", "The structure's stability wasn't tested in HSE06.", "The values leave out spin–orbit coupling.", "The remaining notes are on the crystal's structure and ground state.", "The gap of a halide in r²SCAN is typically 25 to 35% too narrow, by our tests.", "With spin–orbit coupling a gap in r²SCAN is usually too narrow, so it needn't be nearer the real one than the gap without."], "values": {"electronic_permittivity": 2.63, "refractive_index": 1.62, "principal_refractive_indices": [1.616, 1.616, 1.634], "birefringence": 0.018, "reflectance_below_the_gap": 0.056, "electronic_polarisability_Å3_per_formula_unit": 9.66, "electronic_permittivity_tensor": [[2.61, 0, 0], [0, 2.61, 0], [0, 0, 2.67]], "born_charges_e": [{"site": "Zn", "mean": 2.75, "tensor": [[2.63, 0.54, 0], [-0.54, 2.63, 0], [0, 0, 2.99]]}, {"site": "Te", "mean": 5.09, "tensor": [[5.07, -0.35, 0], [0.35, 5.07, 0], [0, 0, 5.12]]}, {"site": "F", "mean": -1.31, "tensor": [[-1.89, -0.43, 1.11], [-0.37, -0.68, 0.37], [1.07, 0.34, -1.35]]}]}, "structure": {"cell": {"a": 5.262, "c": 14.37}, "sites": [["Zn", "3a", 0, 0, 0], ["Te", "3b", 0, 0, 0.5], ["F", "18f", 0.0064, 0.3725, 0.749]], "relaxed_in": "r²SCAN", "starting_structure": "a calculated one, made by putting other elements into a structure from the Materials Project or the Crystallography Open Database and relaxing it with the learned potential PET-OMat"}, "ground_state": {"method": "r²SCAN", "program": "dft", "energy_above_hull_meV_per_atom": 103, "magnetic_order": "none"}, "run_times": {"this_property": ["HSE06 single point (8 atoms, 25 k-points): 6 s on 16 vCPUs (Intel Xeon).", "HSE06 DFPT permittivity and Born charges with their ground state (8 atoms, 25 k-points, further k-points of its own for the field's response): 28 s on 16 vCPUs (Intel Xeon).", "Together these used 9.1 vCPU-minutes."]}}